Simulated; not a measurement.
{"formula": "BiIn2S4", "space_group": "P4/nnc", "property": "vacancy", "of": {"defect": "S vacancy", "charge": 0}, "method": {"name": "r²SCAN+rVV10 supercell, relaxed in a fixed cell", "program": "dft", "known_error": "In 25 pure metals the vacancy's energy was 0.3 eV from the measured one on average and up to 1.1 eV off, and five vacancies other than O's in compounds with a gap were 0.2 to 1.1 eV too low; no alloy or metallic compound was checked, and of magnetic compounds only two oxides, whose O vacancies were 0.3 and 0.9 eV too high."}, "notes": ["It is in a supercell of 84 atoms that repeats every 10.7 Å.", "In the compound the chemical potential of S is at most its element's, and wherever it is lower, the vacancy costs less by as much.", "Only the neutral defect was calculated, though in a crystal with a gap a charged one may cost less.", "The values leave out spin–orbit coupling.", "The remaining notes are on the crystal's structure and ground state.", "Without spin–orbit coupling, the gap in r²SCAN+rVV10 of a compound of Pb, Bi or Po can be far wider than the real one, as it is in PbTe and Bi₂Te₃.", "With spin–orbit coupling a gap in r²SCAN+rVV10 is usually too narrow, so it needn't be nearer the real one than the gap without."], "structure": {"origin_choice": 2, "cell": {"a": 7.565, "c": 13.199}, "sites": [["Bi", "4e", 0.25, 0.25, 0.1284], ["In", "4c", 0.25, 0.75, 0.75], ["In", "4d", 0.25, 0.75, 0], ["S", "16k", 0.0797, 0.5724, 0.6256]], "relaxed_in": "r²SCAN+rVV10", "starting_structure": "a guess, made by putting other elements into another crystal's structure, and relaxing or resizing it with learned potentials"}, "values": {"formation_energy_with_its_atom_put_in_its_element_eV": 2.24, "the_same_with_no_atom_moved_eV": 2.87, "element_as": "orthorhombic S₈ (space group Fddd)", "change_of_net_moment_muB": 0.0}, "ground_state": {"method": "r²SCAN+rVV10", "program": "dft", "energy_above_hull_meV_per_atom": 41, "magnetic_order": "none"}, "notes_on_the_results": {"notes": ["Relaxing moves the nearest atoms: 2 In by 0.27 Å inwards on average; 1 Bi by 0.02 Å inwards. The only distance that shortens by 0.4 Å or more, to under 3.6 Å, is In–In, from 3.30 to 2.81 Å.", "The crystal's gap in r²SCAN+rVV10 is 2.29 eV, and the vacancy leaves no level deep in it, and no free electrons or holes. Its empty levels lie down to about 0.3 eV under the conduction band, and its filled levels lie in the valence band or near it, so any electrons that it frees lie that low, which doesn't rule out a deep donor.", "A learned potential (PET-OMat) gave DFT its first guess, and found no other low minimum by pushing the atoms around this vacancy. From the undistorted crystal, DFT reached the same energy."]}, "run_times": {"this_property": ["The learned potential PET-OMat, relaxations of a supercell with a vacancy (83 atoms, 1 defect position): 48 s on 16 vCPUs (AMD EPYC).", "r²SCAN+rVV10 relaxation in a fixed cell, 3 runs (4 k-points): from 50 s (84 atoms, 5 steps) to 60 s (83 atoms, 6 steps) on 16 vCPUs (AMD EPYC), summing to 2.8 min.", "r²SCAN+rVV10 single point, 6 runs (83 atoms): from 30 s (4 k-points) to 76 s (12 k-points) on 16 vCPUs (AMD EPYC), summing to 6.1 min.", "r²SCAN+rVV10 single point, 2 runs (28 atoms): 18 s (12 k-points) and 33 s (36 k-points) on 4 vCPUs (AMD EPYC).", "Together these used 2.7 vCPU-hours.", "Its runs, timed or not, include those on the perfect crystal, but not any shared ones behind its element's energy."]}}